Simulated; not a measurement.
{"formula": "Mg6Pd3Ag", "space_group": "P2_1/m", "property": "Bader charges", "method": {"name": "r²SCAN, with Bader's analysis of the density", "program": "our DFT code", "known_error": "In our tests on over 100 crystals, our DFT code's and VASP's mean charges of an element differed by 0.01 e in the median, and by about 0.3 e at most, in perchlorates, where our DFT code's match a calculation with all the electrons."}, "notes": ["Sites are numbered by element in the order of the structure's list, and are given only where an element's atoms differ by 0.05 e or more.", "A Bader charge is not an oxidation state: in a salt it's usually smaller, and in an alloy it also counts how the atoms share the space.", "Our own script averages the atoms' charges, and gives any maximum of the density on a bond between two like atoms of a non-metal or metalloid to those atoms.", "Electrons between the atoms, as in an electride, count as an atom's unless the density has a maximum there."], "values": {"mean_charges_e": {"Mg": 1.5, "Pd": -2.35, "Ag": -1.97}, "charges_of_unlike_sites_e": {"Mg1": 1.56, "Mg2": 1.55, "Mg3": 1.3, "Mg4": 1.52, "Mg5": 1.54, "Mg6": 1.54, "Pd1": -1.93, "Pd2": -2.87, "Pd3": -2.25}, "mean_basin_volumes_Å3": {"Mg": 6.5, "Pd": 32.9, "Ag": 34.0}}, "structure": {"cell": {"a": 8.033, "b": 4.552, "c": 9.704, "beta": 104.62}, "sites": [["Mg", "2e", 0.0344, 0.25, 0.4059], ["Mg", "2e", 0.236, 0.25, 0.9845], ["Mg", "2e", 0.3441, 0.25, 0.2994], ["Mg", "2e", 0.4287, 0.25, 0.6007], ["Mg", "2e", 0.6741, 0.25, 0.2087], ["Mg", "2e", 0.8712, 0.25, 0.8109], ["Pd", "2e", 0.1437, 0.25, 0.6966], ["Pd", "2e", 0.7409, 0.25, 0.5144], ["Pd", "2e", 0.9598, 0.25, 0.1061], ["Ag", "2e", 0.5527, 0.25, 0.8994]], "relaxed_in": "r²SCAN", "starting_structure": "a calculated one from the Alexandria database"}, "ground_state": {"method": "r²SCAN", "program": "our DFT code", "energy_above_hull_meV_per_atom": 22, "magnetic_order": "none"}, "run_times": {"this_property": ["Our DFT code, r²SCAN single point with Bader charges (20 atoms, 270 k-points): 40 s on 16 vCPUs (Intel Xeon)."]}}